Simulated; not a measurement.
{"material": "amorphous Ta₇₇Ga₁₄Si₉ oxide", "family": "optical oxide films and glasses", "design": {"base": "Ta", "second": "Si", "second_percent": 9, "third": "Ga", "third_percent": 14, "fourth": null, "fourth_percent": 0}, "nominal_atomic_percent": {"Ga": 4.22, "O": 69.83, "Si": 2.71, "Ta": 23.23}, "method": "One cell of this glass, which learned potentials quenched from the melt and DFT then relaxed. One cell's values scatter about the glass's. Springs kept the hot anions from pairing. So fast a quench leaves more disorder than a real glass has, and the composition may really crystallise or unmix. VASP then calculated the cells in r²SCAN+rVV10 at one k-point, without spin. A cell counts as relaxed if no force is over 0.15 eV/Å. A learned potential proposes how the ions follow a strain or a field, and directions in which it slides are pinned. That can leave one cell's modulus a fifth too high. The moduli are Voigt's averages, an upper bound. Neighbours are counted within 1.32 times the cation's usual distance to its three nearest anions, and their means are over the cations. The mean bond length averages each kind of bond's median. The formation energy is from the elements' crystals and molecules, whose runs had their own cutoff and k-meshes, with no correction. The electrons' responses are plain r²SCAN's. The spectrum is of independent electrons on a finer mesh, with the empty bands raised by HSE06's shift. Tauc's line is fitted where α is 30,000 to 200,000 per cm, and no gap is given where it ends well below the cells' lowest transitions. The index is at 633 nm, from ε∞ in a finite field, with that spectrum's dispersion.", "check_against_measurements": {"summary": "Against measurements on dense films and bulk glasses of oxides and oxynitrides, this method's mean error, and its root-mean-square error in a change, were: density 1% low and 5% (45 cases); Young's modulus 18% low and 21% (29 cases); index 1% high and 3% (34 cases); dielectric constant κ 3% low and 37% (76 cases); Tauc gap 13% low and 23% (31 cases, and 1 with no value). Over amorphous materials of all sorts, they were 1% high and 2% for 50 bond lengths, and 1% high and 13% for 53 coordination numbers. No formation energy or thermal conductivity was compared.", "properties": {"density": {"bar": "met", "least_change_taken_as_resolved": "12%"}, "Young's modulus": {"bar": "missed, with an error in a change of 21% (23% among films), against a bar of 11% and 64% for predicting no change", "least_change_taken_as_resolved": "26%"}, "refractive index": {"bar": "missed, with an error in a change of 4.1% among films, against a bar of 3.5% and 19% for predicting no change", "least_change_taken_as_resolved": "7%"}, "dielectric constant κ": {"bar": "missed, with an error in a change of 37% (45% among films), against a bar of 15% and 90% for predicting no change", "least_change_taken_as_resolved": "57%"}, "Tauc gap": {"bar": "missed, with an error in a change of 23%, against a bar of 9% and 39% for predicting no change", "least_change_taken_as_resolved": "26%"}, "mean bond length": {"bar": "missed, with an error in a change of 2.7% among films, against a bar of 2% and 22% for predicting no change", "least_change_taken_as_resolved": "4%"}, "mean coordination number": {"bar": "missed, with an error in a change of 13% (15% among films), against a bar of 10% and 69% for predicting no change", "least_change_taken_as_resolved": "17%"}}}, "atoms_in_the_cell": {"Ga": 5, "O": 69, "Si": 2, "Ta": 23}, "density_g_per_cm3": 6.55, "youngs_modulus_gpa": 85.512, "mean_coordination": 5.3, "mean_bond_length_angstrom": 1.933, "formation_energy_ev_per_atom": -2.883, "static_dielectric_constant": 13.461, "refractive_index": 1.97, "tauc_gap_ev": 4.955, "bulk_modulus_gpa": 63.401, "shear_modulus_gpa": 33.529, "electronic_dielectric_constant": 3.74, "hse06_gap_between_levels_at_gamma_ev": 4.875, "failures": [], "structure_from_the_learned_potential": {"cubic_cell_side_angstrom": 11.375, "positions_angstrom": {"Ga": [[8.911, 5.456, 6.984], [2.507, 6.304, 9.711], [5.216, 7.897, 9.13], [8.465, 6.157, 3.902], [10.898, 10.093, 5.432]], "O": [[7.896, 5.713, 5.513], [0.76, 5.515, 4.616], [5.838, 7.0, 7.638], [1.674, 3.662, 2.568], [0.656, 6.006, 9.754], [2.467, 10.401, 8.896], [8.288, 6.767, 0.908], [6.583, 5.057, 11.086], [10.777, 9.891, 7.226], [10.127, 4.032, 6.819], [9.143, 1.461, 6.321], [10.396, 8.924, 1.155], [10.319, 0.268, 1.12], [3.379, 7.7, 8.876], [9.935, 2.0, 10.507], [4.736, 5.921, 1.912], [6.352, 8.471, 5.008], [4.499, 9.208, 7.033], [3.325, 4.68, 9.39], [7.873, 1.443, 2.213], [6.998, 5.606, 2.79], [0.36, 8.613, 4.619], [7.664, 2.489, 0.035], [9.928, 5.503, 3.114], [3.042, 7.635, 5.731], [8.712, 8.721, 8.581], [4.881, 5.996, 5.048], [2.33, 6.891, 2.966], [9.081, 10.06, 5.166], [6.082, 9.496, 9.475], [6.394, 8.367, 1.697], [5.644, 10.879, 1.68], [1.451, 2.402, 6.128], [1.163, 8.017, 7.547], [2.708, 1.075, 0.871], [3.317, 1.596, 9.75], [0.686, 0.531, 10.269], [7.872, 9.274, 11.263], [10.085, 6.817, 7.283], [4.965, 2.438, 0.607], [8.494, 7.954, 3.447], [4.943, 1.608, 2.925], [6.563, 1.826, 6.469], [8.119, 2.492, 8.557], [3.078, 3.823, 0.565], [6.723, 0.067, 10.953], [6.498, 11.228, 4.529], [2.817, 6.468, 0.157], [9.436, 4.657, 10.581], [2.214, 10.479, 6.113], [8.191, 10.204, 2.47], [5.494, 7.579, 10.952], [10.397, 3.231, 1.639], [6.136, 3.36, 4.394], [1.496, 10.095, 0.287], [9.586, 10.839, 10.058], [11.214, 1.85, 8.134], [0.608, 5.397, 1.208], [0.704, 3.241, 10.275], [7.862, 5.135, 8.465], [7.676, 11.355, 7.929], [2.331, 1.277, 3.486], [5.766, 3.261, 9.474], [0.139, 0.414, 5.165], [4.0, 1.19, 5.572], [3.877, 4.057, 3.088], [4.095, 10.154, 11.071], [11.154, 8.765, 9.968], [10.782, 2.995, 4.402]], "Si": [[7.876, 1.472, 7.339], [11.331, 1.87, 9.719]], "Ta": [[6.366, 6.433, 0.913], [4.085, 3.212, 10.26], [1.548, 7.183, 4.615], [2.7, 5.427, 1.637], [11.031, 10.221, 11.248], [3.261, 2.326, 2.13], [5.881, 9.64, 0.238], [7.965, 10.186, 9.37], [11.241, 4.808, 10.916], [5.443, 4.917, 3.68], [2.647, 11.272, 10.669], [6.348, 1.206, 1.106], [8.614, 8.525, 1.533], [11.28, 4.241, 3.169], [2.034, 0.88, 5.285], [9.356, 1.861, 0.946], [10.668, 8.326, 8.177], [5.099, 7.649, 6.086], [5.647, 1.5, 4.838], [7.628, 3.882, 9.783], [10.781, 2.421, 6.329], [7.636, 9.721, 4.173], [2.616, 9.222, 7.496]]}}, "structure_relaxed_by_dft": {"cubic_cell_side_angstrom": 11.286, "positions_angstrom": {"Ga": [[8.755, 5.412, 6.931], [2.403, 6.286, 9.747], [5.08, 7.873, 9.069], [8.387, 6.091, 3.882], [10.8, 10.05, 5.354]], "O": [[7.693, 5.691, 5.471], [0.582, 5.45, 4.729], [5.794, 6.941, 7.646], [1.699, 3.678, 2.619], [0.564, 5.928, 9.763], [2.427, 10.293, 8.741], [8.201, 6.672, 0.871], [6.411, 4.994, 11.026], [10.85, 9.816, 7.165], [9.958, 3.998, 6.701], [9.035, 1.42, 6.241], [10.394, 8.762, 1.085], [10.318, 0.234, 1.1], [3.231, 7.645, 8.793], [9.838, 1.942, 10.406], [4.671, 5.955, 2.028], [6.294, 8.386, 4.909], [4.5, 9.142, 7.06], [3.284, 4.713, 9.346], [7.868, 1.457, 2.245], [6.938, 5.555, 2.763], [0.282, 8.556, 4.502], [7.619, 2.493, 0.077], [9.801, 5.463, 2.996], [3.132, 7.692, 5.634], [8.721, 8.609, 8.454], [4.792, 5.835, 5.186], [2.25, 6.713, 3.215], [8.973, 9.959, 5.2], [6.074, 9.404, 9.395], [6.385, 8.303, 1.726], [5.59, 10.783, 1.693], [1.414, 2.478, 5.994], [1.149, 7.773, 7.042], [2.674, 1.11, 0.786], [3.267, 1.616, 9.582], [0.689, 0.494, 10.133], [7.842, 9.142, 11.161], [9.992, 6.748, 7.079], [4.928, 2.416, 0.581], [8.49, 7.882, 3.428], [4.939, 1.595, 2.878], [6.459, 1.818, 6.484], [8.067, 2.502, 8.5], [3.077, 3.873, 0.6], [6.76, 0.06, 10.922], [6.471, 11.162, 4.475], [2.751, 6.537, 0.264], [9.312, 4.606, 10.551], [2.209, 10.406, 5.971], [8.199, 10.114, 2.414], [5.383, 7.552, 10.906], [10.432, 3.246, 1.51], [6.203, 3.313, 4.355], [1.578, 9.991, 0.256], [9.572, 10.695, 9.966], [11.124, 1.847, 8.027], [0.605, 5.392, 1.293], [0.712, 3.195, 10.209], [7.773, 5.147, 8.451], [7.631, 11.264, 7.898], [2.305, 1.245, 3.397], [5.694, 3.223, 9.371], [0.101, 0.473, 5.119], [3.947, 1.246, 5.529], [3.917, 3.981, 3.111], [4.133, 10.147, 10.901], [11.232, 8.669, 9.776], [10.589, 2.936, 4.274]], "Si": [[7.805, 1.468, 7.3], [11.238, 1.848, 9.614]], "Ta": [[6.27, 6.39, 0.944], [4.027, 3.22, 10.178], [1.398, 7.132, 4.884], [2.663, 5.476, 1.751], [11.033, 10.1, 11.139], [3.249, 2.33, 2.07], [5.868, 9.566, 0.242], [7.945, 10.061, 9.293], [11.105, 4.698, 10.955], [5.425, 4.882, 3.741], [2.654, 11.21, 10.476], [6.319, 1.208, 1.155], [8.613, 8.403, 1.512], [11.21, 4.274, 3.198], [2.021, 0.926, 5.199], [9.337, 1.832, 0.957], [10.62, 8.212, 8.036], [5.099, 7.549, 6.05], [5.62, 1.508, 4.814], [7.533, 3.86, 9.749], [10.67, 2.401, 6.218], [7.584, 9.638, 4.11], [2.608, 9.114, 7.315]]}}, "run_times": ["melt and quench on the learned potential PET-MAD-S 1.6 (with VASP's single points, to correct its pressure), 6 runs (99 to 103 atoms): 8,475 to 10,107 s each on 4 vCPUs (AMD EPYC).", "r²SCAN+rVV10 relaxation in VASP, 6 runs (99 to 103 atoms): 929 to 3,738 s each on 16 vCPUs (AMD EPYC).", "r²SCAN response to a field in VASP, 4 runs (99 to 103 atoms): 1,992 to 4,101 s each on 16 vCPUs (AMD EPYC).", "r²SCAN+rVV10 force constants in VASP, 4 runs (99 to 103 atoms): 974 to 1,480 s each on 16 vCPUs (AMD EPYC, Intel Xeon).", "r²SCAN+rVV10 elastic constants in VASP, 6 runs (99 to 103 atoms): 1,611 to 2,507 s each on 16 vCPUs (AMD EPYC, Intel Xeon).", "HSE06 levels in VASP, 4 runs (99 to 103 atoms): 257 to 446 s each on 16 vCPUs (AMD EPYC).", "r²SCAN optical spectrum in VASP, 4 runs (99 to 103 atoms): 613 to 1,357 s each on 16 vCPUs (AMD EPYC, Intel Xeon).", "r²SCAN response to a field in VASP (again, by damped steps, as the Born charges had missed their sum rule) (103 atoms): 5,213 s on 16 vCPUs (AMD EPYC)."]}